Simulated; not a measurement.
{"property": "adsorption energy", "adsorbate": "BF3", "adsorbate_name": "boron trifluoride", "adsorbate_formula": "BF3", "surface": "bare Pd(111)", "series": ["Adsorption of the compounds MF3 on bare Pd(111), changing the central atom M", "Adsorption of BF3 on the close-packed faces of bare metals, changing the metal"], "definition": "The energy of the slab with one adsorbate, less those of the relaxed clean slab and the free adsorbate, so that a negative one means binding. It has no zero-point, thermal or spin–orbit term.", "method": "Plane-wave PAW DFT, with a dipole correction and Gaussian smearing of 0.2 eV, extrapolated to none. r²SCAN+rVV10 relaxed the slabs at a cutoff of 570 eV with a shifted 2×2 mesh, and their energies are single points with a shifted 3×3 mesh. rev-vdW-DF2 and vdW-DF2 each relaxed the lowest structure and its references again, with no search of its own (so a looser form may be lower in it) and with the slab scaled to its own lattice, at 510 eV (570 for vdW-DF2). The free adsorbate is in a box, at Γ with 0.01 eV of smearing. The DFT code's cutoffs are the middle of a smooth edge, and its single points have its search for lower electronic states. The slab's runs have no spin, though r²SCAN+rVV10 would lower the clean one's free energy at this smearing by 0.43 eV by making it magnetic, which is probably an artefact.", "slab": "The slab was cut from the bulk crystal, with 4 atomic layers. The lowest 2 are held at the bulk's places. Its cell has 64 Pd, and one adsorbate on one side, which is 0.95 per nm².", "search": "The learned potential PET-MAD with D3 and another learned potential proposed poses from 208 starts and 48 further moves. DFT took a few steps in 10 trials, and went on to relax 4. The search was for the whole molecule, and didn't look for its reactions, whose products may lie much lower. Starts were put in contact, so a barrier may lie between the gas and a structure here.", "known_errors": "Against 16 measured energies of NH₃ and small organic molecules on Cu, Ag, Au and Pt, r²SCAN+rVV10 failed our check. It missed them by 0.22 eV on average (31% of their mean), always binding too strongly, and changes between like cases by 0.22 eV (42%). The other methods' errors in the energies were 11% in rev-vdW-DF2, 34% in vdW-DF2 and 55% in RPBE (4 cases). None of those adsorbates had B or F. Against the RPA on its own structures, on Cu, Ru, Mo and TiN, r²SCAN+rVV10 bound molecules more strongly by 0.42 eV on average (44%, in 38 cases), and atoms and radicals by 0.45 eV (12%, in 17). rev-vdW-DF2 did so by 21% and 13%. In 70 random cases, two searches that were at least as thorough as this one differed by over 0.05 eV in five (by up to 1.2 eV, or about 50%), and in a sixth only one of them found a minimum with the molecule whole. So a lower structure is missed in a few per cent or more. In 25 cases, 1.3 to 2 times the area moved the energy by 0.02 eV on average (1%), and 0.19 at most. On ten metallic faces two more held layers moved CO's and O's energies by 0.06 eV on average (2%), and by 0.13 at most.", "adsorption_energy_eV": {"r²SCAN+rVV10": -0.37, "rev-vdW-DF2": -0.21, "vdW-DF2": -0.22}, "agreement": "The 3 functionals agree on the sign. They span 0.16 eV, or 43% of r²SCAN+rVV10's value.", "in_r²SCAN+rVV10": {"geometry": {"about": "A bond here is a distance within 0.4 Å of the sum of two covalent radii, or 0.3 Å with H.", "binding": "No atom of it is within bonding distance of the surface, and it has no ordinary hydrogen bond.", "pair_that_comes_nearest_to_a_bond_ang": {"adsorbate F to surface Pd": 2.96}, "height_of_its_lowest_B_over_the_outermost_Pd_ang": 2.91, "its_most_changed_bonds_free_and_adsorbed_ang": {"B–F": [[1.311, 1.316], [1.311, 1.316], [1.311, 1.316]]}, "largest_move_in_the_slab_but_for_H_ang": {"Pd": 0.0}, "shortest_distance_to_its_periodic_images_ang": 8.72}, "parts_of_the_energy_eV": {"straining_the_slab": 0.0, "straining_the_adsorbate": 0.01, "joining_the_two_in_those_shapes": -0.38}, "rVV10's_term_within_the_whole_eV": -0.21, "bader_charges_e": {"net_on_the_adsorbate's_atoms": -0.07}, "dipole_of_the_free_adsorbate_debye": 0.0, "work_function_clean_and_covered_eV": [5.33, 5.24], "d_band_centre_of_the_clean_site_from_the_fermi_level_eV": {"Pd": -1.82}, "vibrations": {"about": "Harmonic and unscaled. The slab is fixed. Modes against the surface are rough, and those under 100 cm⁻¹ aren't listed.", "free_per_cm": [1465, 1461, 886, 684, 477, 476], "adsorbed_per_cm": [1420, 1419, 867, 604, 465, 465], "change_of_zero_point_energy_on_adsorption_eV": 0.0}, "structure": {"about": "In Å, from the slab's nearest atom, with z along the outward normal.", "cell_ang": [[11.004, 0.0, 0.0], [-5.502, 9.529, 0.0], [0.0, 0.0, 24.0]], "adsorbate": ["B 1.37 -0.79 2.91", "F 1.36 -2.11 2.95", "F 0.23 -0.13 2.95", "F 2.51 -0.14 2.95"], "nearest_atoms_of_the_slab": ["Pd 0.00 0.00 0.00", "Pd 1.38 -2.39 0.00", "Pd 2.76 0.00 0.00", "Pd -1.37 -2.39 0.00", "Pd 1.38 2.38 0.00", "Pd 4.13 -2.39 0.00", "Pd -2.75 0.00 0.00", "Pd -1.37 2.38 0.00", "Pd 0.00 -4.77 0.00", "Pd 4.13 2.38 0.00"]}}, "as_the_other_functionals_relaxed_it": {"rev-vdW-DF2": {"lattice_longer_by_percent": 0.6, "distance_from_its_F_to_Pd_ang": 3.19}, "vdW-DF2": {"lattice_longer_by_percent": 5.1, "distance_from_its_F_to_Pd_ang": 3.34}}, "orbital_levels_from_the_vacuum_eV": {"about": "An empty level within 1.2 eV of the vacuum is left out.", "r²SCAN+rVV10": {"free_adsorbate": {"highest_filled": -10.54}}}, "runs_below": "They are those on the slab with its adsorbate, and any that ran out of memory. The references' had like inputs, and are left out with their warnings. The first steps were stopped after six on purpose, which the DFT code can call a failure.", "run_times": ["relaxations with a learned potential, and not DFT (68 atoms): 9 s on one shared H100.", "search for poses with the learned potential PET-MAD-S 1.6.0 and D3 (68 atoms): 779 s on 16 vCPUs (AMD EPYC).", "r²SCAN+rVV10 first steps from several poses in the DFT code, 3 runs (68 atoms): 287 to 1,247 s each on 8 vCPUs (AMD EPYC, Intel Xeon).", "r²SCAN+rVV10 relaxation, 3 runs (68 atoms): 172 to 355 s each on 8 vCPUs (AMD EPYC, Intel Xeon).", "r²SCAN+rVV10 forces at displaced structures, for vibrations, in the DFT code (68 atoms): 1,643 s on 8 vCPUs (Intel Xeon).", "r²SCAN+rVV10 single point (68 atoms): 432 s on 8 vCPUs (AMD EPYC).", "rev-vdW-DF2 relaxation (68 atoms): 236 s on 8 vCPUs (Intel Xeon).", "rev-vdW-DF2 single point (68 atoms): 94 s on 8 vCPUs (AMD EPYC).", "vdW-DF2 relaxation (68 atoms): 184 s on 8 vCPUs (Intel Xeon).", "vdW-DF2 single point (68 atoms): 192 s on 8 vCPUs (Intel Xeon)."]}